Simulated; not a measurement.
{"formula": "CdZnO2", "space_group": "Pna2_1", "property": "point defect", "of": {"defect": "Pr on Cd's site"}, "method": {"name": "HSE06 supercell at one k-point, with the atoms held where r²SCAN left them after a search in PBEsol, and corrected for its size, with the 4f electrons of Pr held in the core, as many as Pr³⁺ has", "program": "VASP 6.6.1, with our DFT code for the band gap and the permittivities, and pydefect 0.10.1 for the correction", "known_error": "This sort of defect wasn't checked systematically, but donors' levels deeper than 0.1 eV were 0.3 eV from measured ones on average, and anion vacancies' 0.5 eV; any level at which the 4f shell of Pr gains or loses an electron is missing, and so is any charge that needs one."}, "notes": ["Only the nearest neighbours are listed, so longer bonds may be left out.", "A shallow level's depth isn't the hybrid's own, since the model takes its mass and permittivity from the study in r²SCAN.", "The remaining notes are on the crystal's structure and ground state.", "The gap of an oxide of Zn, Cd, In or tetravalent Sn in r²SCAN is often half the real one."], "caution": "Some of these results are doubtful; see the notes after them.", "structure": {"cell": {"a": 5.896, "b": 6.891, "c": 5.452}, "sites": [["Cd", "4a", 0.0898, 0.1229, 0], ["Zn", "4a", 0.0765, 0.6266, 0.0028], ["O", "4a", 0.0614, 0.6076, 0.3634], ["O", "4a", 0.1004, 0.1423, 0.4069]], "relaxed_in": "r²SCAN", "starting_structure": "a calculated one from the Alexandria database"}, "values": {"host_band_gap_eV": 1.6, "stable_charges": [1, 0], "transition_levels": [{"charges": "+1/0", "above_valence_band_eV": 1.58, "below_conduction_band_eV": 0.02, "kind": "shallow donor"}]}, "ground_state": {"method": "r²SCAN", "program": "our DFT code", "energy_above_hull_meV_per_atom": 41, "magnetic_order": "none"}, "notes_on_the_results": {"notes": ["Charges from +1 to −1 were calculated, in a supercell of 64 atoms whose images lie 10.6 Å apart. There, at one mean-value k-point, away from Γ, VASP relaxed ten defect structures with PBEsol, and then, with r²SCAN, the best at each charge that the defect held. A relaxation stops, often at its first step in the second functional, once it is predicted to gain under 4 meV more in the first or 8 meV in the second, and that gain is counted. One that runs out of steps may have up to 50 meV left. The size correction (after Kumagai and Oba) uses a static permittivity of 10.1 to 11.1 by axis, from our DFT code's perturbation theory with r²SCAN. That functional gives this crystal a direct gap of only 0.48 eV, so the permittivity is a rough one, from a coarse k-mesh that avoids the points of high symmetry.", "VASP then ran HSE06 on two of the defect's structures and on the perfect cell, with the atoms held. Those are the states that were stable in r²SCAN or might become so, and the hybrid hasn't tested any other charge. The valence-band top is the perfect cell's highest level, moved by r²SCAN's step from its k-point to the true top, and the gap of 1.6 eV is HSE06's by our DFT code.", "As the Fermi level rises through the gap, the defect's charge goes from +1 to 0. (+1/0) is shallow: no deeper state of its electron was found, and a hydrogen-like model with a calculated band mass of 0.13 free-electron masses binds it by roughly 0.017 eV. No negative state was found to be stable in the gap.", "Counting from the valence-band top, the study from r²SCAN's energies, in the same gap, has (+1/0) shallow, about 0.017 eV from the conduction-band bottom by a hydrogen-like model.", "At a charge of +1, it has 4 O at 2.26 to 2.31 Å, where Cd had 4 O at 2.19 to 2.22 Å.", "In HSE06 some of the charge is in a band at a charge of 0, so that state is left out.", "The 4f electrons of Pr are held in the core, so any band edge, level or trapping that they would bring is left out. At a charge of −1 the extra electrons spread widely from each of the search's usual starting structures that settled in PBEsol, whose conduction band lies too low. So four distorted starting structures were relaxed again at a k-point where that band lies 0.91 eV higher. None gave a settled structure with those electrons localised in the gap. A DX centre isn't ruled out.", "These further numbers aren't settled. A state at a charge of 0 isn't counted, since some of the charge is in a band. If it is counted, then by HSE06's own states, at +1 and 0, (+1/0) lies 0.66 eV inside the conduction band. The energy of so spread an electron depends on the cell. At its one k-point, the perfect crystal's lowest empty level lies 0.95 eV above the conduction-band bottom, and the electron gains up to 0.15 eV by exchange with itself.", "The remaining notes are on the crystal's structure and ground state.", "Learned potentials relaxed some other structures of this formula and put them higher, and DFT didn't calculate them, so one may still be lower."]}, "run_times": {"this_property": ["Our DFT code, r²SCAN single point (16 atoms, 48 k-points): 11 s on 4 vCPUs (AMD EPYC).", "Our DFT code, HSE06 single point (16 atoms, 90 k-points): 1.8 min on 16 vCPUs (AMD EPYC).", "Our DFT code, r²SCAN single point with band energies (16 atoms, 108 k-points, bands at 4 k-points): 20 s on 4 vCPUs (AMD EPYC).", "Our DFT code, r²SCAN DFPT permittivity and Born charges with their ground state (16 atoms, 32 k-points): 2.6 min on 16 vCPUs (AMD EPYC).", "Our DFT code, r²SCAN DFPT Γ-point phonons with their ground state (16 atoms, 32 k-points): 14 min on 16 vCPUs (AMD EPYC).", "pydefect, finite-size charge corrections, 10 runs: 2 to 3 s each on 4 vCPUs, summing to 23 s.", "Its runs, timed or not, include those on the perfect crystal, and the semilocal search for the defect's structures."]}}